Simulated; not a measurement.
{"formula": "SrScGa2", "space_group": "P4/mmm", "property": "orbital make-up of the electronic states", "method": {"name": "r²SCAN, with Löwdin's projections of the states", "program": "our DFT code", "known_error": "In our tests on 61 crystals, our DFT code and VASP agreed within 0.05 eV on a centre and 1 point on a share nine times in ten, but another choice of orbitals often changes a share by 10 to 60% of itself, and typically moves a centre by 0.1 eV, or by 0.3 for an early metal's d and 0.7 for a metal's p."}, "notes": ["Our DFT code projects the states on free atoms' orbitals, made orthogonal by Löwdin's method, and our own script averages over energy, so counts and shares are approximate.", "A shell's centre is the mean energy of the middle 80% of its filled states, over all its element's atoms, and its marks are the means around their 10% and 90% points. Its count includes its share of the bonds, so a formally empty shell has one too.", "Energies are from the Fermi level, and states are counted down to −17 eV. A shell may have gaps between its marks, so its centre is a mean and needn't be a level. Weight in a distant band can pull a mark far out, and the centre too.", "Densities of states are of both spins, and are converged to about 5%, except beside narrow peaks and in dips. Those at the Fermi level are averaged over about 0.1 eV, so beside a steep edge they take in its tail.", "The rest of the states lies in shells that aren't named, such as most elements' outer s, or in no orbital, as between the atoms. Most metals' empty p shells aren't projected on, so their neighbours' counts and shares take in part of that weight.", "The empty d shell of Sr is projected on for the shares, and not for the counts.", "The d shells of Sr and Sc are wide enough to take in part of the neighbours' states, so their weight in the filled states and at the Fermi level can be too high."], "values": {"filled_shells": {"Sc 3d": {"electrons_per_atom": 1.8, "centre_eV": -1.88, "lower_mark_eV": -5.8, "upper_mark_eV": -0.2}, "Ga 4s": {"electrons_per_atom": 1.4, "centre_eV": -6.18, "lower_mark_eV": -8.1, "upper_mark_eV": -2.8}, "Ga 4p": {"electrons_per_atom": 2.6, "centre_eV": -2.05, "lower_mark_eV": -5.3, "upper_mark_eV": -0.6}}, "states_at_the_fermi_level_per_eV_per_atom": 0.5, "mean_states_per_eV_per_atom_in_ranges_from_the_fermi_level": {"−1.5 to 0 eV": 0.51, "−0.3 to 0 eV": 0.46, "0 to 0.3 eV": 0.6, "0 to 1.5 eV": 0.8}, "shares_at_the_fermi_level_percent": {"Sc 3d": 37, "Ga 4p": 36, "Sr 4d": 17, "Ga 4s": 6, "the rest": 4}, "states_at_the_fermi_level_per_eV_per_atom_of_its_element": {"Sr 4d": 0.34, "Sc 3d": 0.73, "Ga 4s": 0.057, "Ga 4p": 0.36}}, "structure": {"cell": {"a": 3.615, "c": 7.133}, "sites": [["Sr", "1a", 0, 0, 0], ["Sc", "1b", 0, 0, 0.5], ["Ga", "2h", 0.5, 0.5, 0.3052]], "relaxed_in": "r²SCAN", "starting_structure": "a calculated one from the Alexandria database"}, "ground_state": {"method": "r²SCAN", "program": "our DFT code", "energy_above_hull_meV_per_atom": 76, "magnetic_order": "none"}, "notes_on_the_results": {"notes": ["Within 1.5 eV of the Fermi level the density of states, per eV and atom and averaged over about 0.1 eV, is highest (1.00) at +1.25 eV. Within 1.5 eV of the Fermi level it is lowest (0.40) at −0.60 eV."]}, "run_times": {"this_property": ["Our DFT code, r²SCAN single point with density of states, 2 runs (4 atoms, 500 k-points, 2,916-point k-mesh for the density of states): 20 to 21 s each on 4 vCPUs (AMD EPYC).", "Of these, the runs added for the analysis of the shells (methods run: r²SCAN) used 84 vCPU-seconds.", "Of these, the runs added for the analysis of the Fermi level (methods run: r²SCAN) used 80 vCPU-seconds.", "A calculation may also rest on runs that weren't added for it."]}}